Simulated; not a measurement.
{"material": "amorphous SiO₂/largely crystalline HfO₂ with an oxide layer of 75% Nb and 25% Al", "family": "dipole layers between amorphous silica and largely crystalline hafnia", "design": {"dopant": "Nb", "codopant": "Al", "share": 25}, "added_cations_1e14_per_cm2": {"Al": 1.81, "Nb": 5.44}, "method": "Learned potentials made this structure. NEP89 quenched the two films, and PET-MAD relaxed them, and then, with every mass set to 25 u, melted the middle of the stack at 5000 K, held it at 3200 K for 4.5 ps, cooled it to 1400 K in 9 ps and then to 100 K, and relaxed it. r²SCAN at 500 eV (PAW, Γ point, dipole correction) then relaxed it for up to 12 steps, towards 0.12 eV/Å. Atoms tagged 0 stayed where the potentials put them, and those tagged 2 moved as one body. The undoped stacks' and crystalline oxides' values were calculated beforehand in the DFT code, with the same PAW files. A threshold shift is the vacuum step of a blank, which is the same stack with a layer of HfO₂, less this stack's.", "check_against_measurements": "This method missed its check: for six elements, differences between mean shifts were 0.32 V off, where 0.25 was allowed and predicting no change gives 0.44. That supports a large change's direction, and not its size. The other quantities are unchecked. Measured with Al alone, in other stacks: +40 mV for each 10¹⁴/cm² (Suarez-Segovia et al., IEEE Electron Device Letters), and +0.12 V for 0.56 nm of its oxide (Zheng et al., IEEE Transactions on Electron Devices, 2022). No measured shift was compared for Nb.", "limits": "There is no silicon channel, gate metal or fixed charge, and the layer was put at the interface by hand. The potentials have no explicit long-range electrostatics. PET-MAD's energies favour large dipoles more than r²SCAN's do, so it probably exaggerates differences between layers. The slab's free faces can set its gap. The melt's height is fixed by an assumed volume for each oxide, which the added thickness mostly repeats.", "note": "This is one small glass. Its step scatters from glass to glass by 0.6 to 1.2 V, depending on the layer, so only the mean of many is a prediction. A state's shares are as the DFT code divides it among the atoms, and another division would give other shares.", "zero_of_the_shifts": "The blank only adds HfO₂ to HfO₂, which should shift nothing, yet its vacuum step lies 0.26 ± 0.05 V from that of the stack with no layer, for an unknown cause. So the zero of these shifts is unsure by about that much, and those from the blank were mostly more negative than the measured ones. This layer's mean shift is negative from the blank and positive from the stack with no layer, so the calculation doesn't show which way it moves a threshold.", "threshold_shift_of_all_cells_V": {"mean": -0.023, "standard_error": 0.067, "cells": 127, "mean_from_the_stack_with_no_layer": 0.238}, "r2SCAN": {"vacuum_step_hafnia_less_silica_eV": -1.507, "slab_gap_eV": 2.323, "highest_filled_state_shares": {"Si": 0.07, "O": 0.93, "Hf": 0.0, "Nb": 0.0, "Al": 0.0}, "lowest_empty_state_shares": {"Si": 0.01, "O": 0.31, "Hf": 0.02, "Nb": 0.65, "Al": 0.01}, "threshold_shift_V": 0.886, "largest_force_left_eV_per_angstrom": 0.105, "dopants": {"Al": {"effective_coordination_number": 4.6, "oxygen_bond_angstrom": 1.817, "share_of_its_oxygens_on_Si": 0.0, "share_of_its_oxygens_on_Hf": 0.6}, "Nb": {"effective_coordination_number": 4.82, "oxygen_bond_angstrom": 1.924, "share_of_its_oxygens_on_Si": 0.41, "share_of_its_oxygens_on_Hf": 0.37}}, "Si_O_Si_bridges": 41, "oxygens_on_one_Si": 13, "O_O_bonds": 0}, "structure_from_the_learned_potentials": {"cell_angstrom": [10.5, 10.5, 30.0], "elements": "Si O O Si Si O O O O Si O O O Si O Si O Si O O O O Si O Si Si Si Si O O Si O O O Si Si Si Si O O O O Si O O O Si O O O O O O O O Si O O O O O O O O O Si O Si O Si O Si O O O Hf O O Hf O Hf Hf Hf O O Hf Hf O Hf O O O Hf O Hf O O O O O Hf Hf O O Hf O Hf O O O O O O Hf Hf O O Hf O O O O O Hf O Hf O O O Hf O Hf O O O Hf Hf O O Hf O O O O Nb O Nb O O O O Nb O O Nb O Al O Al O Nb O O O O Nb O O O O", "tags": "01111010111010101101110001110011001101001000010100111111110111100010000121221121212121122221121111212221221111211112212212112222221221121211212111111111111111111111111111", "positions_angstrom": [[6.169, 8.598, 8.72], [8.789, 0.572, 12.879], [10.155, 3.186, 9.973], [7.94, 0.746, 11.522], [9.359, 4.372, 15.629], [3.147, 6.063, 6.961], [4.667, 9.515, 12.463], [7.966, 6.501, 6.218], [5.54, 8.344, 10.266], [6.757, 8.254, 11.475], [7.196, 9.8, 11.522], [3.481, 0.656, 8.381], [5.597, 2.282, 13.807], [1.668, 5.991, 7.651], [2.833, 9.361, 10.413], [1.436, 3.488, 6.352], [10.38, 8.785, 13.259], [10.145, 10.414, 13.423], [7.749, 8.847, 8.912], [2.378, 9.138, 13.687], [4.989, 0.657, 10.434], [1.662, 7.316, 11.847], [9.06, 3.06, 6.698], [9.16, 4.525, 7.342], [2.323, 1.757, 8.568], [0.479, 4.129, 11.041], [6.023, 3.065, 12.462], [0.922, 6.993, 10.445], [2.502, 4.258, 5.339], [5.231, 5.897, 5.561], [8.857, 7.859, 9.629], [0.357, 3.34, 12.493], [0.892, 1.212, 9.09], [1.892, 6.64, 9.131], [4.199, 9.787, 10.932], [1.37, 2.159, 13.022], [6.396, 6.218, 6.705], [1.334, 7.968, 13.284], [6.425, 4.864, 7.642], [9.197, 1.808, 7.731], [6.308, 7.378, 12.73], [5.918, 7.503, 7.561], [6.14, 3.351, 7.065], [2.119, 2.193, 7.016], [5.834, 2.175, 8.135], [3.138, 2.767, 9.536], [3.899, 4.96, 5.988], [0.684, 6.531, 18.347], [10.445, 3.09, 5.757], [4.702, 3.563, 6.316], [1.315, 6.83, 14.442], [2.769, 2.208, 12.219], [10.486, 5.658, 10.808], [2.115, 4.397, 11.022], [6.707, 4.513, 12.813], [3.263, 3.249, 11.075], [4.798, 3.542, 11.456], [8.882, 0.858, 10.184], [7.493, 2.953, 6.183], [10.022, 0.023, 15.047], [7.98, 7.346, 10.898], [10.353, 8.226, 10.148], [0.799, 0.7, 12.658], [9.209, 6.753, 8.549], [0.376, 6.528, 6.73], [5.028, 0.92, 8.799], [7.051, 2.091, 11.627], [9.854, 1.72, 9.213], [5.696, 10.062, 8.299], [9.309, 6.097, 7.1], [1.32, 4.409, 7.712], [3.967, 9.278, 13.916], [7.339, 10.233, 22.843], [7.306, 6.263, 18.789], [2.086, 2.497, 24.609], [5.59, 3.868, 23.134], [5.637, 3.615, 20.998], [9.73, 2.782, 15.785], [3.841, 6.452, 24.236], [2.113, 8.971, 20.974], [2.089, 3.867, 23.136], [5.688, 10.213, 19.01], [9.089, 9.119, 23.136], [4.383, 2.961, 16.167], [5.592, 5.307, 24.66], [7.342, 2.249, 20.572], [9.108, 10.121, 19.162], [7.338, 7.707, 22.652], [0.341, 6.454, 24.236], [0.336, 7.706, 22.652], [9.089, 7.748, 24.61], [5.708, 8.871, 21.016], [2.16, 10.047, 18.852], [5.591, 0.057, 24.659], [0.621, 7.48, 20.394], [0.396, 9.108, 19.046], [5.735, 8.017, 17.146], [8.97, 3.56, 21.097], [2.086, 7.747, 24.612], [1.9, 3.043, 17.224], [2.088, 9.118, 23.138], [7.341, 6.453, 24.236], [3.834, 7.706, 22.653], [7.352, 8.831, 19.083], [0.34, 1.204, 24.234], [0.339, 10.231, 22.846], [0.191, 2.7, 20.427], [5.468, 6.373, 20.507], [5.359, 1.155, 20.357], [9.33, 6.432, 20.253], [0.336, 2.455, 22.65], [2.326, 6.48, 20.42], [10.031, 3.637, 18.767], [9.381, 5.554, 18.335], [7.423, 7.477, 20.604], [9.089, 0.057, 24.66], [3.833, 2.455, 22.65], [5.762, 4.837, 19.23], [0.341, 4.983, 22.847], [2.09, 0.056, 24.66], [2.006, 3.544, 21.026], [5.587, 2.498, 24.605], [7.117, 1.757, 16.124], [3.867, 7.693, 20.617], [2.092, 5.305, 24.661], [3.84, 1.204, 24.234], [9.087, 2.498, 24.606], [3.84, 4.982, 22.846], [5.587, 7.748, 24.608], [9.09, 3.869, 23.134], [0.088, 5.172, 16.325], [7.34, 1.205, 24.233], [3.839, 10.231, 22.846], [2.156, 1.249, 19.845], [2.893, 5.417, 16.158], [5.589, 9.119, 23.135], [3.696, 2.471, 20.511], [7.335, 2.458, 22.649], [7.226, 3.438, 18.951], [8.385, 2.403, 17.466], [9.091, 5.307, 24.66], [9.006, 8.913, 20.956], [7.34, 4.984, 22.844], [4.018, 3.609, 18.923], [9.313, 8.72, 15.665], [6.032, 5.915, 15.195], [5.315, 1.518, 15.626], [7.484, 0.927, 18.888], [9.383, 1.126, 20.482], [1.587, 2.152, 14.63], [8.824, 5.042, 14.298], [4.478, 6.942, 16.292], [5.082, 0.575, 17.405], [8.85, 7.078, 16.988], [1.382, 6.635, 16.413], [4.848, 5.418, 17.556], [7.388, 7.765, 17.617], [4.376, 7.877, 14.64], [3.488, 4.042, 17.213], [2.939, 7.729, 17.061], [0.965, 1.744, 16.397], [9.988, 1.09, 17.781], [8.255, 4.411, 16.851], [8.281, 9.483, 17.005], [1.959, 0.286, 17.022], [7.18, 6.049, 13.848], [3.92, 9.135, 19.115], [8.22, 7.733, 14.537], [4.378, 0.018, 14.843], [0.526, 8.36, 16.276]]}, "structure_after_r2SCAN": {"cell_angstrom": [10.5, 10.5, 30.0], "elements": "Si O O Si Si O O O O Si O O O Si O Si O Si O O O O Si O Si Si Si Si O O Si O O O Si Si Si Si O O O O Si O O O Si O O O O O O O O Si O O O O O O O O O Si O Si O Si O Si O O O Hf O O Hf O Hf Hf Hf O O Hf Hf O Hf O O O Hf O Hf O O O O O Hf Hf O O Hf O Hf O O O O O O Hf Hf O O Hf O O O O O Hf O Hf O O O Hf O Hf O O O Hf Hf O O Hf O O O O Nb O Nb O O O O Nb O O Nb O Al O Al O Nb O O O O Nb O O O O", "tags": "01111010111010101101110001110011001101001000010100111111110111100010000121221121212121122221121111212221221111211112212212112222221221121211212111111111111111111111111111", "positions_angstrom": [[6.169, 8.598, 8.72], [8.732, 0.68, 12.893], [10.15, 3.203, 9.949], [7.911, 0.813, 11.516], [9.296, 4.559, 15.614], [3.147, 6.063, 6.961], [4.621, 9.573, 12.444], [7.966, 6.501, 6.218], [5.554, 8.371, 10.269], [6.779, 8.311, 11.459], [7.183, 9.859, 11.533], [3.481, 0.656, 8.381], [5.544, 2.356, 13.752], [1.668, 5.991, 7.651], [2.862, 9.285, 10.342], [1.436, 3.488, 6.352], [10.306, 8.913, 13.261], [10.102, 10.544, 13.427], [7.749, 8.847, 8.912], [2.303, 9.262, 13.653], [4.969, 0.66, 10.427], [1.587, 7.382, 11.866], [9.06, 3.06, 6.698], [9.16, 4.525, 7.342], [2.323, 1.757, 8.568], [0.459, 4.183, 10.992], [5.996, 3.136, 12.416], [0.924, 7.043, 10.428], [2.502, 4.258, 5.339], [5.231, 5.897, 5.561], [8.87, 7.873, 9.616], [0.328, 3.447, 12.467], [0.892, 1.212, 9.09], [1.892, 6.64, 9.131], [4.187, 9.773, 10.9], [1.33, 2.266, 12.997], [6.396, 6.218, 6.705], [1.256, 8.085, 13.278], [6.425, 4.864, 7.642], [9.197, 1.808, 7.731], [6.275, 7.453, 12.699], [5.918, 7.503, 7.561], [6.14, 3.351, 7.065], [2.119, 2.193, 7.016], [5.834, 2.175, 8.135], [3.125, 2.776, 9.53], [3.899, 4.96, 5.988], [0.563, 6.746, 18.364], [10.445, 3.09, 5.757], [4.702, 3.563, 6.316], [1.234, 6.976, 14.46], [2.74, 2.298, 12.216], [10.471, 5.71, 10.766], [2.095, 4.451, 10.965], [6.689, 4.572, 12.791], [3.242, 3.308, 11.05], [4.777, 3.61, 11.413], [8.876, 0.879, 10.193], [7.493, 2.953, 6.183], [9.998, 0.188, 15.046], [8.012, 7.398, 10.918], [10.364, 8.275, 10.099], [0.744, 0.812, 12.628], [9.209, 6.753, 8.549], [0.376, 6.528, 6.73], [5.028, 0.92, 8.799], [7.021, 2.158, 11.581], [9.854, 1.72, 9.213], [5.696, 10.062, 8.299], [9.309, 6.097, 7.1], [1.32, 4.409, 7.712], [3.895, 9.374, 13.882], [7.196, 10.497, 22.808], [7.195, 6.478, 18.764], [1.943, 2.762, 24.574], [5.447, 4.133, 23.099], [5.506, 3.88, 20.96], [9.634, 2.964, 15.764], [3.698, 6.717, 24.201], [1.976, 9.225, 20.936], [1.946, 4.132, 23.101], [5.555, 10.458, 19.006], [8.946, 9.384, 23.101], [4.226, 3.08, 16.081], [5.449, 5.572, 24.625], [7.216, 2.497, 20.537], [8.964, 10.351, 19.129], [7.195, 7.972, 22.617], [0.198, 6.718, 24.201], [0.194, 7.97, 22.617], [8.946, 8.013, 24.574], [5.566, 9.133, 20.989], [2.02, 10.273, 18.865], [5.448, 0.322, 24.624], [0.484, 7.714, 20.357], [0.248, 9.346, 19.033], [5.63, 8.128, 17.062], [8.832, 3.82, 21.062], [1.943, 8.012, 24.576], [1.777, 3.192, 17.187], [1.946, 9.382, 23.103], [7.198, 6.718, 24.2], [3.691, 7.97, 22.618], [7.201, 9.052, 19.038], [0.196, 1.469, 24.199], [0.196, 10.496, 22.811], [0.056, 2.945, 20.398], [5.324, 6.634, 20.425], [5.214, 1.416, 20.327], [9.189, 6.688, 20.244], [0.192, 2.72, 22.615], [2.196, 6.734, 20.415], [9.909, 3.853, 18.74], [9.255, 5.771, 18.318], [7.285, 7.713, 20.568], [8.946, 0.322, 24.625], [3.69, 2.72, 22.615], [5.644, 5.057, 19.181], [0.198, 5.248, 22.812], [1.947, 0.321, 24.625], [1.869, 3.803, 20.993], [5.444, 2.763, 24.57], [6.995, 1.947, 16.101], [3.737, 7.94, 20.584], [1.949, 5.57, 24.626], [3.697, 1.469, 24.199], [8.944, 2.763, 24.57], [3.697, 5.247, 22.811], [5.444, 8.013, 24.573], [8.947, 4.134, 23.099], [-0.008, 5.361, 16.355], [7.197, 1.47, 24.198], [3.696, 10.496, 22.811], [2.033, 1.496, 19.82], [2.785, 5.556, 16.125], [5.446, 9.384, 23.1], [3.551, 2.728, 20.481], [7.192, 2.722, 22.614], [7.106, 3.666, 18.909], [8.258, 2.61, 17.424], [8.948, 5.572, 24.625], [8.835, 9.181, 20.926], [7.197, 5.249, 22.809], [3.886, 3.824, 18.876], [9.204, 8.875, 15.639], [5.953, 5.991, 15.138], [5.205, 1.656, 15.576], [7.345, 1.153, 18.866], [9.24, 1.383, 20.436], [1.512, 2.271, 14.606], [8.816, 5.227, 14.262], [4.389, 7.04, 16.221], [4.974, 0.759, 17.368], [8.745, 7.288, 16.98], [1.297, 6.823, 16.426], [4.803, 5.515, 17.447], [7.278, 7.997, 17.573], [4.289, 7.948, 14.562], [3.372, 4.176, 17.148], [2.872, 7.871, 17.018], [0.848, 1.883, 16.361], [9.856, 1.286, 17.748], [8.157, 4.613, 16.804], [8.137, 9.672, 16.94], [1.836, 0.437, 17.016], [7.119, 6.13, 13.816], [3.786, 9.367, 19.075], [8.128, 7.873, 14.519], [4.325, 0.102, 14.817], [0.418, 8.519, 16.273]]}, "run_times": ["melt and quench of 2 cells with the learned potential PET-MAD, 64 runs (170 atoms): 2,141 to 6,332 s each on 4 vCPUs (AMD EPYC, Intel Xeon).", "r²SCAN relaxation, 128 runs (170 atoms): 119 to 1,205 s each on 16 vCPUs (AMD EPYC, Intel Xeon).", "HSE06 single point, 4 runs (170 atoms): 407 to 812 s each on 16 vCPUs (AMD EPYC)."]}